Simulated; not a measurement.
{"formula": "C8H12O3", "space_group": "P-1", "property": "relaxed structure and formation energy", "method": {"name": "r²SCAN+rVV10", "program": "dft", "known_error": "On molecular and organic crystals with hydrogen in our tests, none with a Hubbard U, it put 14 formation energies 0.1 eV per atom below their measured enthalpies, and made volumes 5% too small, on average. Its competing phases and elements may have used any of our builds. Put on one zero, their energies agreed within 0.13 meV per atom in nine of ten, but about one magnetic run in fifty ended in another state."}, "notes": ["The hull is built from a list of measured and predicted phases of these elements, in the same method. Most of those were relaxed by a learned potential and then loosely by DFT, which in a few left the potential's cell as it was.", "The formation energy leaves out zero-point energy, which matters with so much hydrogen.", "The cohesive energy is relative to free atoms, and not to free molecules.", "An organic compound can lie far above the hull and still keep, since its bonds change only over high barriers.", "The groups are judged by their atoms' distances, and leave out bonds to metals.", "A label such as C1 counts that element's sites, in the structure's order.", "The formation energy is relative to graphite, H₂ molecules and O₂ molecules.", "Our list of phases has no other structure of this formula, so none was compared.", "In a crystal of molecules, the gap in r²SCAN+rVV10 was typically 35 to 45% narrower than by G₀W₀ in our tests."], "values": {"formation_energy_eV_per_atom": -0.295, "energy_above_hull_meV_per_atom": 207, "cohesive_energy_eV_per_atom": 4.57, "band_gap_eV": 5.46, "gap_is_direct": true, "least_direct_gap_eV": 5.46, "density_g_per_cm3": 1.36, "volume_Å3_per_atom": 8.29, "magnetic_order": "none", "covalent_groups_of_non_metals_per_formula_unit": {"C8H12O3": 1}, "dimensions_of_bonding": 0, "is_polar": false, "nearest_neighbours_Å": {"H–O": 0.98, "C–H": 1.08, "C–O": 1.22}, "neighbours": {"C1, C6, C7 and C8": "2 H at 1.08 Å (115° apart) and 2 C at 1.50 Å (C–C–C 60°)", "C2": "2 O at 1.22 and 1.31 Å (125° apart) and 1 C at 1.53 Å", "C3 and C4": "1 H at 1.08 to 1.09 Å and 3 C at 1.50 to 1.52 Å", "C5": "1 O at 1.43 Å and 3 C (2 at 1.52 and 1 at 1.53 Å)", "H1, H2, H3, H5, H6, H7, H8, H9, H10 and H11": "1 C at 1.08 to 1.09 Å", "H4": "1 O at 1.01 Å, facing 1 O at 1.61 Å (O–H···O 165°)", "H12": "1 O at 0.98 Å, facing 1 O at 1.89 Å (O–H···O 145°)", "O1 and O3": "1 H at 0.98 to 1.01 Å and 1 C at 1.31 to 1.43 Å", "O2": "1 C at 1.22 Å"}, "lowest_mixture_of_other_formulas": [{"formula": "H2O", "space_group": "R-3", "share_of_atoms": 0.391, "formation_energy_eV_per_atom": -1.067, "structure_is_from": "the Materials Project"}, {"formula": "CH4", "space_group": "I-43m", "share_of_atoms": 0.326, "formation_energy_eV_per_atom": -0.258, "structure_is_from": "the Materials Project"}, {"formula": "C", "share_of_atoms": 0.283}], "energy_above_that_mixture_meV_per_atom": 207}, "measured": ["Measured at 200 K: a = 5.859 Å, b = 7.296 Å, c = 10.551 Å, α = 92.11°, β = 100.76° and γ = 112.26° (Acta Crystallographica E, 2007; COD 2216330). The relaxed volume is 6.3% smaller. In the measured cell, the relaxed fractional coordinates put every atom but H within 0.12 Å of its measured place, and every H within 0.23 Å. A measured place of H is often rough, above all where it was found with X-rays, which hardly see H and put it too near the atom that it is bonded to.", "Measured: volume 8.85 Å³/atom (200 K, diffraction).", "Measured: volume 9.09 Å³/atom (295 K, diffraction)."], "structure": {"cell": {"a": 5.782, "b": 7.076, "c": 10.348, "alpha": 90.57, "beta": 101.86, "gamma": 112.35}, "sites": [["C", "2i", 0.0387, 0.2511, 0.2738], ["C", "2i", 0.1196, 0.7404, 0.3646], ["C", "2i", 0.2237, 0.6658, 0.1561], ["C", "2i", 0.2435, 0.4446, 0.3488], ["C", "2i", 0.2869, 0.6573, 0.3054], ["C", "2i", 0.3157, 0.2993, 0.2751], ["C", "2i", 0.3171, 0.8689, 0.0999], ["C", "2i", 0.4241, 0.7123, 0.0756], ["H", "2i", 0.0558, 0.8674, 0.6674], ["H", "2i", 0.0319, 0.5602, 0.1082], ["H", "2i", 0.0837, 0.7364, 0.8172], ["H", "2i", 0.2338, 0.296, 0.6544], ["H", "2i", 0.1875, 0.899, 0.0192], ["H", "2i", 0.2841, 0.4461, 0.4561], ["H", "2i", 0.38, 0.3471, 0.1852], ["H", "2i", 0.3671, 0.6307, 0.9777], ["H", "2i", 0.4106, 0.2125, 0.3335], ["H", "2i", 0.38, 0.2557, 0.8731], ["H", "2i", 0.4444, 1.0011, 0.1685], ["H", "2i", 0.4364, 0.1101, 0.5724], ["O", "2i", 0.1261, 0.3608, 0.6869], ["O", "2i", 0.2076, 0.8845, 0.4502], ["O", "2i", 0.4511, 0.2116, 0.6415]], "relaxed_in": "r²SCAN+rVV10", "before_relaxation": {"source": "a measured one from the Crystallography Open Database", "space_group": "P-1", "cell": {"a": 5.859, "b": 7.296, "c": 10.551, "alpha": 92.11, "beta": 100.76, "gamma": 112.26}, "sites": [["C", "2i", 0.0427, 0.2683, 0.2733], ["C", "2i", 0.1269, 0.7461, 0.3644], ["C", "2i", 0.2322, 0.6684, 0.16], ["C", "2i", 0.2443, 0.4558, 0.3461], ["C", "2i", 0.2905, 0.6615, 0.3057], ["C", "2i", 0.3137, 0.3111, 0.2739], ["C", "2i", 0.3231, 0.8629, 0.1059], ["C", "2i", 0.4303, 0.7134, 0.0805], ["H", "2i", 0.0446, 0.8374, 0.6757], ["H", "2i", 0.0604, 0.5722, 0.1137], ["H", "2i", 0.065, 0.7212, 0.8081], ["H", "2i", 0.1983, 0.2962, 0.6561], ["H", "2i", 0.2071, 0.8847, 0.0326], ["H", "2i", 0.279, 0.4536, 0.4423], ["H", "2i", 0.3733, 0.3483, 0.193], ["H", "2i", 0.3802, 0.6423, 0.9917], ["H", "2i", 0.3937, 0.232, 0.3254], ["H", "2i", 0.3944, 0.2589, 0.8736], ["H", "2i", 0.4323, 0.9836, 0.1672], ["H", "2i", 0.4429, 0.1235, 0.5865], ["O", "2i", 0.1151, 0.3531, 0.6854], ["O", "2i", 0.2113, 0.8874, 0.4468], ["O", "2i", 0.4511, 0.2131, 0.6416]]}}, "notes_on_the_results": {"notes": ["DFT reaches this structure both by itself and after a learned potential has taken the relaxation's first steps. No distortion of lower symmetry was looked for, except any that an order of spins or orbitals brings, so the crystal may be unstable against one.", "Its volume ends 6% smaller than in the measured structure from which it began. The calculation leaves out thermal and zero-point expansion.", "The strongest bonds, judged by their lengths, form separate C₈H₁₂O₃ groups, and the shortest contact between those is H–O at 1.61 Å. Between atoms other than H it is O–O at 2.59 Å.", "No moments survive from a start with parallel spins.", "The band gap is direct, at a point near k = (−0.42, 0.11, 0.5). The conduction bands are as low at the zone-boundary point k = (0.5, 0, −0.5), to within 0.01 eV. Here k is in the reciprocal axes of the conventional cell."]}, "run_times": {"relaxation_and_ground_state": ["The learned potential PET-MAD, first guess at the structure, which DFT may not use (46 atoms): 25 s on 4 vCPUs (AMD EPYC).", "r²SCAN+rVV10 single point, 2 runs (46 atoms, 24 k-points, spin-polarised): 11 s each on 16 vCPUs (Intel Xeon).", "r²SCAN+rVV10 relaxation, 3 runs (46 atoms): from 12 s (120 k-points, 2 steps) to 36 s (24 k-points, 15 steps) on 16 vCPUs, summing to 71 s.", "r²SCAN+rVV10 single point with band energies, 3 runs (46 atoms, 32 k-points): from 17 s (bands at 107 k-points) to 28 s (bands at 55 k-points) on 16 vCPUs (Intel Xeon), summing to 62 s.", "Together these used 43 vCPU-minutes."]}}